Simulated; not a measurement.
{"material": "amorphous HfAl₂O₅", "defect": "Ti in place of Al", "method": "These results are calculated by density functional theory, in the hybrid HSE06 unless a key names another functional. The film is modelled by 6 periodic cells, with no surface, which were chosen from 8 for a low energy and a wide gap. First the learned potential PET-MAD-S 1.6 quenched them from the melt at about 70 K/ps, with springs to keep hot anions from pairing. r²SCAN then aged each by keeping whichever of over 100 local disturbances lowered it, and r²SCAN+rVV10 relaxed it to zero stress. Plain r²SCAN then relaxed its atoms once more. Each site is a random Al atom of a cell. The film only relaxes about the defect, and isn't melted or annealed with it, so an impurity that was there during growth may be bonded otherwise. Our plane-wave PAW DFT code relaxed each charge at fixed volume and spin, first in r²SCAN (500 eV) from distorted starts and from the neighbouring charges' structures, and then in HSE06 (450 eV) from the best of those, at the k-point (¼, ¼, ¼), with Γ too for the band edges. Spin–orbit coupling and zero-point motion are left out. Charged cells have Kumagai and Oba's correction, and vertical levels that of Gake et al., both in our own code, with the film's dielectric constants from perturbation theory in r²SCAN, at Γ in one to three of its cells.", "known_error": "In our tests, mostly on vacancies, H and main-group guests in oxides and nitrides, a site's thermodynamic level in HSE06 moved by 0.05 eV in VASP at the same structures (root mean square), by 0.2 in a cell four times as large, and by 0.2 with 60% more starts, which moved a mean of six sites by 0.1. Most hardly moved, and a few by 1 eV or more. Those starts moved HSE06's vertical levels by 0.4 eV, and formation energies in both HSE06 and r²SCAN by 0.2, apart from two sites in Si₃N₄. Where we compared them, HSE06's gaps of such cells lay from about 1.5 eV under measured ones (SiO₂ and AlN) to about 1 over (Nb₂O₅), so whether a level near an edge is in a real film's gap isn't settled.", "check_against_measurements": "In HSE06, eleven vertical levels in amorphous oxides were 0.9 eV from measured absorption, photoemission and detrapping energies (root mean square), which misses our bar of 0.6, though an absorption also has the attraction that these leave out. The error in a change was 1.2 eV, against 2.1 for predicting none. HSE06's thermodynamic levels in two silicate glasses failed against redox potentials in melts: under 80% of pairs were in order, and changes were worse than predicting none. A melt compensates each charge and these cells don't, and the errors follow the defect's charge, by about 1 eV for each unit.", "definitions": "A level is the Fermi level at which two relaxed charges are equal in energy, whatever barrier lies between them. A vertical level keeps the atoms of its first charge, and has no attraction between electron and hole. Each method's edges are its own highest filled and lowest empty levels of the same cell with nothing added. They can be tail states, and they and the film's own traps can lie on the miscoordinated atoms that a fast quench leaves. U is the level at which a charge gains an electron less that at which it loses one. It is given only at sites where every carrier is on or beside the defect, and the spin on the Ti changes in both steps with no bond between anions made or broken, so its mean needn't be the difference of the mean levels. A carrier counts as spread if under about half of it lies in a sphere of 15 atoms' volume. So small a cell can't hold a shallow, hydrogen-like state. A state with no unpaired electron is spin-restricted. Each method has its own state of each charge, which is the lowest that it found, except that one with a spread carrier has to be 0.7 eV lower to count, and one with a carrier trapped elsewhere 0.5 eV. Charges that weren't tried can be lower, as the film itself can trap further carriers. A bond is any contact within 0.45 Å of the covalent radii's sum that no third atom bridges at over 80°. Formation energies have the Fermi level at the method's own valence edge, and exchange atoms with ω-Ti and fcc Al. They leave out what the glass itself gained, where undoing the defect shows a gain. If the Ti held all the change, its formal valence would be the charge plus 3. An atom's spin or share is that in its Voronoi cell.", "charges_tried": ["+1", "0", "−1"], "site": "5 of 6", "place_angstrom": [3.45, 5.4, 7.94], "bonds_of_the_Al_that_was_there_in_r2scan": "O at 1.71, O at 1.75, O at 1.77, O at 1.78 Å", "the_host_cells_atoms_by_number_of_bonds_in_r2scan": {"Al": {"4": 15, "5": 12, "6": 1}, "Hf": {"5": 1, "6": 10, "7": 3}, "O": {"2": 6, "3": 56, "4": 8}}, "structure_before_relaxing_made_from_the_r2scan_host": {"lattice_angstrom": [[10.618, 0.159, -0.004], [0.159, 11.308, 0.23], [-0.005, 0.229, 10.898]], "positions_angstrom": {"Al1": [0.99, 9.96, 5.15], "Al2": [2.52, 11.26, 3.13], "Al3": [4.6, 9.72, 4.42], "Al4": [9.24, 10.96, 9.61], "Al5": [4.25, 2.27, 3.97], "Al6": [0.37, 10.29, 1.71], "Al7": [7.95, 9.86, 1.03], "Al8": [1.33, 5.86, 6.26], "Al9": [2.02, 4.98, 10.68], "Al10": [8.77, 0.58, 6.3], "Al11": [4.76, 6.37, 10.6], "Al12": [8.96, 1.45, 0.62], "Al13": [5.3, 5.09, 2.77], "Al14": [1.32, 0.73, 10.4], "Al15": [6.18, 1.04, 2.01], "Al16": [0.28, 8.64, 10.12], "Al17": [4.34, 3.21, 1.13], "Al18": [1.11, 1.17, 5.49], "Al19": [1.08, 3.37, 8.15], "Al20": [9.32, 8.65, 3.55], "Al21": [3.36, 9.65, 9.55], "Al22": [10.14, 5.83, 8.77], "Al23": [3.46, 7.29, 4.1], "Al24": [6.49, 0.38, 4.96], "Al25": [2.28, 7.64, 0.85], "Al26": [2.99, 8.5, 6.92], "Al27": [2.62, 1.19, 8.22], "Hf28": [7.99, 7.47, 10.2], "Hf29": [9.93, 8.75, 7.07], "Hf30": [6.82, 5.94, 7.63], "Hf31": [9.13, 1.92, 3.62], "Hf32": [6.51, 9.34, 7.4], "Hf33": [1.32, 2.82, 2.35], "Hf34": [6.52, 7.05, 4.59], "Hf35": [5.72, 0.67, 9.84], "Hf36": [5.57, 2.73, 7.17], "Hf37": [8.48, 2.88, 8.6], "Hf38": [5.12, 9.12, 1.51], "Hf39": [1.18, 5.87, 3.1], "Hf40": [9.1, 4.32, 5.71], "Hf41": [8.8, 5.41, 2.33], "O42": [9.84, 7.03, 2.91], "O43": [-0.4, 8.75, 5.03], "O44": [10.76, 5.18, 5.09], "O45": [4.16, 9.29, 8.01], "O46": [4.97, 4.94, 0.99], "O47": [6.89, 5.74, 3.03], "O48": [3.45, 5.52, 9.72], "O49": [10.42, 11.64, 10.9], "O50": [6.49, 10.65, 1.79], "O51": [8.18, 5.79, 0.59], "O52": [8.33, 10.14, 6.82], "O53": [2.52, 7.51, 2.63], "O54": [5.89, 7.5, 6.52], "O55": [1.64, 2.17, 9.41], "O56": [6.76, 1.24, 6.45], "O57": [10.59, 6.75, 7.27], "O58": [5.05, 4.78, 7.62], "O59": [10.23, 1.65, 1.87], "O60": [4.64, 5.96, 4.13], "O61": [2.31, 4.28, 3.22], "O62": [3.49, 8.68, 5.24], "O63": [6.07, 6.77, 9.51], "O64": [2.81, 6.82, 7.22], "O65": [4.97, 3.37, 2.82], "O66": [10.62, 11.42, 5.97], "O67": [7.7, 8.43, 4.06], "O68": [5.77, 10.23, 5.6], "O69": [8.99, 0.97, 8.14], "O70": [7.84, 5.96, 5.76], "O71": [7.95, 7.96, 8.06], "O72": [8.13, 0.37, 4.42], "O73": [9.1, 2.97, 10.39], "O74": [4.14, 7.57, 0.55], "O75": [10.39, 9.83, 8.73], "O76": [0.83, 8.78, 0.91], "O77": [2.26, -0.05, 4.84], "O78": [2.14, 8.4, 9.92], "O79": [8.38, 5.52, 8.87], "O80": [8.55, 3.84, 3.77], "O81": [9.14, 2.3, 5.74], "O82": [1.06, 10.2, 3.36], "O83": [5.16, 8.28, 3.45], "O84": [6.88, 8.38, 0.8], "O85": [0.81, 4.68, 9.48], "O86": [9.29, 9.92, 2.24], "O87": [1.63, 1.9, 6.98], "O88": [1.64, 6.0, 0.91], "O89": [4.33, 1.43, 8.38], "O90": [7.76, 1.75, 1.97], "O91": [5.18, 1.71, 0.68], "O92": [10.57, 4.48, 2.12], "O93": [4.48, 10.43, 10.74], "O94": [1.75, 0.12, 1.15], "O95": [4.0, 10.35, 2.89], "O96": [7.82, 0.41, 10.65], "O97": [10.08, 7.26, 9.83], "O98": [0.55, 2.11, 4.11], "O99": [2.31, 11.07, 9.36], "O100": [10.04, 3.94, 7.63], "O101": [2.12, 4.47, 7.22], "O102": [8.93, 9.39, 10.57], "O103": [7.35, 3.9, 7.08], "O104": [2.63, 3.32, 0.68], "O105": [5.53, 1.03, 3.66], "O106": [4.38, 2.61, 5.63], "O107": [2.01, 6.57, 4.81], "O108": [2.95, 1.66, 2.95], "O109": [6.58, 10.49, 9.0], "O110": [6.56, 2.34, 9.05], "O111": [1.36, 9.09, 6.71], "Ti112": [3.45, 5.4, 7.94]}}, "gap_in_hse06_ev": 5.74, "gap_in_r2scan_ev": 4.64, "levels": [{"charges": "+1/0", "above_valence_edge_in_hse06_ev": 3.75, "below_conduction_edge_in_hse06_ev": 2.0, "above_valence_edge_in_r2scan_ev": 3.14}, {"charges": "0/−1", "above_valence_edge_in_hse06_ev": 5.28, "below_conduction_edge_in_hse06_ev": 0.46, "above_valence_edge_in_r2scan_ev": 4.26}], "vertical_levels": [{"from_charge": "+1", "to_charge": "0", "above_valence_edge_in_hse06_ev": 5.4, "below_conduction_edge_in_hse06_ev": 0.34}, {"from_charge": "0", "to_charge": "+1", "above_valence_edge_in_hse06_ev": 2.26, "below_conduction_edge_in_hse06_ev": 3.48}, {"from_charge": "−1", "to_charge": "0", "above_valence_edge_in_hse06_ev": 3.8, "below_conduction_edge_in_hse06_ev": 1.94}], "u_by_charge_in_hse06_ev": {"0": 1.54}, "states_in_hse06": [{"charge": "+1", "unpaired_electrons": 0, "lowest_of_the_charges_tried_at_fermi_levels": "below 3.75 eV", "formation_energy_in_r2scan_ev": -1.84, "correction_included_in_hse06_ev": 0.26, "bonds_of_the_added_Ti": "O at 1.69, O at 1.81, O at 1.85, O at 1.87 Å", "unpaired_electrons_tried_in_either_method": [0], "starts": {"HSE06": 1, "r²SCAN": 7}, "largest_force_ev_per_angstrom": 0.036, "relaxed_positions_of_atoms_that_moved_over_0.15_angstrom": {"Al8": [1.07, 5.76, 6.09], "O44": [10.59, 5.16, 4.94], "O64": [3.1, 6.94, 7.35], "O101": [2.01, 4.53, 7.08]}}, {"charge": "0", "unpaired_electrons": 1, "carriers": "on or beside the defect", "lowest_of_the_charges_tried_at_fermi_levels": "above 3.75 eV and below 5.28 eV", "formation_energy_in_r2scan_ev": 1.3, "bonds_of_the_added_Ti": "O at 1.84, O at 1.87, O at 1.92, O at 1.93 Å", "atoms_with_most_spin": [{"atom": "Ti112", "spin": 0.84}], "unpaired_electrons_tried_in_either_method": [1], "starts": {"HSE06": 1, "r²SCAN": 9}, "largest_force_ev_per_angstrom": 0.025, "relaxed_positions_of_atoms_that_moved_over_0.15_angstrom": {"O64": [2.58, 6.85, 7.27], "O101": [2.01, 4.46, 6.99]}}, {"charge": "−1", "unpaired_electrons": 0, "carriers": "on or beside the defect", "lowest_of_the_charges_tried_at_fermi_levels": "above 5.28 eV", "formation_energy_in_r2scan_ev": 5.56, "correction_included_in_hse06_ev": 0.05, "bonds_of_the_added_Ti": "O at 1.83, O at 1.91, O at 1.92, O at 1.97 Å", "other_minima": [{"uncorrected_energy_over_this_in_hse06_ev": -0.25, "unpaired_electrons": 2, "carriers": "some trapped elsewhere in the film"}], "unpaired_electrons_tried_in_either_method": [0, 2], "starts": {"HSE06": 2, "r²SCAN": 12}, "largest_force_ev_per_angstrom": 0.024, "relaxed_positions_of_atoms_that_moved_over_0.15_angstrom": {"Al8": [1.19, 5.96, 6.13], "Al19": [1.22, 3.43, 8.03], "Al27": [2.68, 1.36, 8.32], "O44": [10.6, 5.31, 4.9], "O57": [10.44, 6.77, 7.16], "O64": [2.57, 6.77, 7.22], "O85": [0.97, 4.8, 9.32], "O89": [4.43, 1.24, 8.38], "O101": [1.9, 4.49, 6.79], "O107": [1.92, 6.68, 4.72], "Ti112": [3.37, 5.17, 7.92]}}]}